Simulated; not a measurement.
{"formula": "K2Ni3S4", "space_group": "Fddd", "property": "effective masses", "method": {"name": "r²SCAN without spin–orbit coupling or phonons, as the bare bands' conductivity masses, averaged over each edge's carriers at 300 K", "program": "The DFT code and BoltzTraP2 26.3.1", "known_error": "We have no test on the edges of a gap that may lie between d levels, whose masses depend strongly on the functional."}, "notes": ["A carrier's mass is the harmonic mean over directions.", "The distance to the next band is the least at one k-point, among the states within 0.1 eV of the edge.", "Values are capped at 50 mₑ. A heavier mass is only rough, and the interpolation's noise can make it far too light.", "Coordinates of k are in the reciprocal axes of the conventional cell."], "caution": "Some of these results are doubtful; see the notes after them.", "values": {"electron_mass_mₑ": 1.4, "electron_masses_by_direction_mₑ": {"along b": 1.1, "along c": 1.4, "along a": 1.9}, "electron_density_of_states_mass_mₑ": 4.2, "effective_density_of_conduction_states_at_300_K_per_cm3": 2.1e+20, "conduction_bottom_at": "near k = (0.22, 0.65, 0)", "distance_to_the_next_conduction_band_eV": 0.12, "hole_mass_mₑ": 2.4, "hole_masses_by_direction_mₑ": {"along a": 1.6, "along b": 1.6, "along c": "over 50"}, "hole_density_of_states_mass_mₑ": 5.6, "effective_density_of_valence_states_at_300_K_per_cm3": 3.4e+20, "valence_top_at": "near k = (0.66, 0, 0)", "distance_to_the_next_valence_band_eV": 0.0}, "structure": {"origin_choice": 2, "cell": {"a": 5.717, "b": 10.016, "c": 26.219}, "sites": [["K", "16g", 0.125, 0.125, 0.5458], ["Ni", "8a", 0.125, 0.125, 0.125], ["Ni", "16g", 0.125, 0.125, 0.3744], ["S", "32h", 0.121, 0.2912, 0.0699]], "relaxed_in": "r²SCAN", "starting_structure": "a measured one from the Crystallography Open Database"}, "ground_state": {"method": "r²SCAN", "program": "dft", "energy_above_hull_meV_per_atom": 0, "magnetic_order": "none"}, "notes_on_the_results": {"notes": ["Holes, whose edge lies at a point near k = (0.66, 0, 0): 1.63 mₑ along a, 1.63 along b and 160 along c, with a harmonic mean of 2.43. Their density-of-states mass, with all bands and valleys, is 5.64 mₑ. At the edge's own wavevector, the next band lies 0.02 eV lower. Among the states within 0.1 eV of the edge, that vertical distance falls to zero.", "The gap of these bands, 0.97 eV, is well under HSE06's with spin–orbit coupling, 2.20, but HSE06 can overstate the gaps of such compounds, so either may be the nearer.", "The remaining notes are on the crystal's structure and ground state.", "At its size, the gap in r²SCAN is typically 20 to 40% too narrow, by our tests, and can be under half the real one."]}, "run_times": {"this_property": ["r²SCAN single point with band energies, 6 runs (18 atoms, 72 k-points): from 15 s (bands at 42 k-points) to 42 s (bands at 320 k-points) on 16 vCPUs (AMD EPYC), summing to 2.4 min.", "r²SCAN single point with band energies (18 atoms, 72 k-points, bands at 1 k-point): 21 s on 4 vCPUs (AMD EPYC).", "BoltzTraP2, band interpolation and Boltzmann transport (18 atoms, 10 bands, 589 irreducible k-points): 19 s on 4 vCPUs (AMD EPYC).", "Together these used 41 vCPU-minutes."]}}